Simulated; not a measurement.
{"formula": "Rh2FeSi", "space_group": "I4/mmm", "property": "electric field gradients and quadrupole couplings", "method": {"name": "r²SCAN", "program": "dft", "known_error": "In our tests on 74 crystals, none a known magnet or with a U, 83 quadrupole couplings lay typically 10% from the measured ones, but small ones can be far off, and in four salts with nearly degenerate d orbitals Fe's Mössbauer splittings were mostly 1.6 to 3 times too large."}, "notes": ["The gradients are for atoms at rest. Vzz is the tensor's principal value of largest size.", "The gradients are those of the magnetic state, whose order, uneven filling of the orbitals or slight distortion can give a site a gradient or an asymmetry that the structure's symmetry forbids. Where it makes a site's atoms differ, the largest is given.", "The remaining notes are on the crystal's structure and ground state.", "r²SCAN puts the magnetic metals Cr, Fe and Co too low in energy beside many of their compounds, so one that has been made can seem unstable, most of all where that element is among its competing phases.", "r²SCAN can give a metal moments that are too large, or that the real one lacks, and can choose the wrong order."], "caution": "Some of these results are doubtful; see the notes after them.", "values": {"sites": {"Rh": {"Vzz_1e21_V_per_m2": 1.7, "asymmetry": 0.0}, "Fe": {"Vzz_1e21_V_per_m2": -1.67, "asymmetry": 0.0, "Vzz_axis": "along c"}, "Si": {"Vzz_1e21_V_per_m2": -0.6, "asymmetry": 0.0}}}, "structure": {"cell": {"a": 3.958, "c": 6.592}, "sites": [["Rh", "4d", 0, 0.5, 0.25], ["Fe", "2a", 0, 0, 0], ["Si", "2b", 0, 0, 0.5]], "relaxed_in": "r²SCAN", "starting_structure": "a calculated one from the Alexandria database"}, "ground_state": {"method": "r²SCAN", "program": "dft", "energy_above_hull_meV_per_atom": 51, "magnetic_order": "ferromagnetic"}, "notes_on_the_results": {"notes": ["By Löwdin's projections, Fe's d orbitals hold 6.47 electrons, and dxy + dx²−y² − (dxz + dyz)/2 − dz² is −0.02, with z along the axis of Vzz. These counts move charge from anions to cations, so they compare only between sites with like neighbours, and to about 0.03 electron. A positive imbalance makes Vzz more positive, but uneven p orbitals, which aren't counted, often outweigh it.", "At Rh and Si, a coarser mesh of k-points may change the gradient by up to a quarter, or by 0.04 × 10²¹ V/m² where it is small.", "The remaining notes are on the crystal's structure and ground state.", "Learned potentials relaxed some other structures of this formula and put them higher, and DFT didn't calculate them, so one may still be lower."]}, "run_times": {"this_property": ["r²SCAN single point with electric field gradients, 2 runs (4 atoms, spin-polarised): 45 s (8,192 k-points) and 87 s (19,200 k-points) on 16 vCPUs.", "r²SCAN single point (4 atoms, 4,000 k-points, spin-polarised): 65 s on 4 vCPUs (AMD EPYC).", "Together these used 40 vCPU-minutes."]}}